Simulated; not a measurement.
{"formula": "Ba3Pd3Sn", "space_group": "Cmcm", "property": "relaxed structure and formation energy", "method": {"name": "r²SCAN", "program": "dft", "known_error": "On alloys and other crystals with few anions or none in our tests, it missed measured formation enthalpies by 0.05 eV per atom and volumes by 1.5% on average. Its competing phases and elements may have used any of our builds. Put on one zero, their energies agreed within 0.13 meV per atom in nine of ten, but about one magnetic run in fifty ended in another state."}, "notes": ["A learned potential took the relaxation's first steps, and DFT finished it. No distortion of lower symmetry was looked for, except any that an order of spins or orbitals brings, so the crystal may be unstable against one.", "The values with spin–orbit coupling rest on a further run, with no atom moved. All the others leave it out.", "The hull is built from a list of measured and predicted phases of these elements, in the same method. Most of those were relaxed by a learned potential and then loosely by DFT, which in a few left the potential's cell as it was.", "In our tests the cohesive energies of 22 transition metals missed by 0.4 eV per atom on average, and a compound carries its elements' errors in proportion.", "The states at the Fermi level are averaged over about 0.1 eV.", "A label such as Ba1 counts that element's sites, in the structure's order.", "The formation energy is relative to bcc Ba, fcc Pd (ferromagnetic in r²SCAN, unlike the real metal; the moments lower that metal by about 10 meV per Pd atom) and grey Sn.", "Our list of phases has no other structure of this formula, so none was compared.", "r²SCAN puts grey tin, the reference for Sn, about 0.1 eV per atom too far below white tin, the metal (against the real difference in Mehl et al., arXiv:2010.07168). So a metal's formation energy can be about 0.1 eV too high for each Sn atom, as our fit to measured intermetallics also finds, with a wide scatter. That changes its energy above the hull only where elemental Sn is a competing phase."], "values": {"formation_energy_eV_per_atom": -0.65, "energy_above_hull_meV_per_atom": 65, "cohesive_energy_eV_per_atom": 3.75, "band_gap_eV": 0.0, "states_at_fermi_level_per_eV_per_atom": 0.6, "unenhanced_sommerfeld_coefficient_mJ_per_K2_per_mol_of_atoms": 1.41, "density_g_per_cm3": 6.92, "volume_Å3_per_atom": 29.12, "magnetic_order": "none", "formation_energy_with_spin_orbit_eV_per_atom": -0.647, "band_gap_with_spin_orbit_eV": 0.0, "states_at_fermi_level_with_spin_orbit_per_eV_per_atom": 0.61, "dimensions_of_bonding": 3, "is_polar": false, "nearest_neighbours_Å": {"Pd–Sn": 2.77, "Pd–Pd": 2.83, "Ba–Pd": 3.2}, "neighbours": {"Ba1": "7 Pd (2 at 3.20, 4 at 3.47 and 1 at 3.65 Å), 2 Sn at 3.77 Å and 6 Ba (2 at 3.98 and 4 at 4.09 Å)", "Ba2": "6 Pd (1 at 3.37, 3 at 3.38 and 2 at 3.41 Å), 3 Sn (1 at 3.64 and 2 at 3.79 Å) and 5 Ba (2 at 3.94, 1 at 3.98 and 2 at 4.09 Å)", "Pd1": "2 Pd at 2.83 Å (121° apart) and 7 Ba (2 at 3.20, 4 at 3.38 and 1 at 3.65 Å)", "Pd2": "2 Sn at 2.77 Å, 2 Pd at 2.83 and 3.05 Å and 6 Ba at 3.37 to 3.47 Å", "Sn": "4 Pd at 2.77 Å and 8 Ba (2 at 3.64, 2 at 3.77 and 4 at 3.79 Å) [icosahedron]"}, "lowest_mixture_of_other_formulas": [{"formula": "BaPd2", "space_group": "Fd-3m", "share_of_atoms": 0.429, "formation_energy_eV_per_atom": -0.648, "structure_is_from": "the Materials Project"}, {"formula": "Ba2Pd2Sn", "space_group": "Fdd2", "share_of_atoms": 0.357, "formation_energy_eV_per_atom": -0.762, "structure_is_by_analogy": true}, {"formula": "Ba2Sn", "space_group": "Pnma", "share_of_atoms": 0.214, "formation_energy_eV_per_atom": -0.769, "structure_is_from": "the Materials Project"}], "energy_above_that_mixture_meV_per_atom": 65}, "structure": {"cell": {"a": 4.619, "b": 11.719, "c": 15.063}, "sites": [["Ba", "4c", 0, 0.0019, 0.25], ["Ba", "8f", 0, 0.2804, 0.6033], ["Pd", "4c", 0, 0.3135, 0.25], ["Pd", "8f", 0, 0.433, 0.087], ["Sn", "4a", 0, 0, 0]], "relaxed_in": "r²SCAN", "before_relaxation": {"source": "a calculated one from the Alexandria database", "space_group": "Cmcm", "cell": {"a": 4.629, "b": 11.901, "c": 15.208}, "sites": [["Ba", "4c", 0, 0.0023, 0.25], ["Ba", "8f", 0, 0.2793, 0.604], ["Pd", "4c", 0, 0.3103, 0.25], ["Pd", "8f", 0, 0.4332, 0.0872], ["Sn", "4a", 0, 0, 0]]}}, "notes_on_the_results": {"notes": ["No lower state came from starting with parallel or opposed spins."]}, "run_times": {"relaxation_and_ground_state": ["The learned potential PET-MAD, first guess at the structure, which DFT may not use (14 atoms): 15 s on 4 vCPUs (AMD EPYC).", "r²SCAN single point, 2 runs (14 atoms): 17 s (96 k-points, light settings) and 38 s (24 k-points, spin-polarised) on 4 vCPUs (AMD EPYC).", "r²SCAN single point, 9 runs: from 13 s (14 atoms, 96 k-points, spin-polarised, light settings) to 39 s (28 atoms, 48 k-points, spin-polarised, light settings) on 16 vCPUs, summing to 3.3 min.", "r²SCAN relaxation (14 atoms, 96 k-points, 5 steps): 23 s on 16 vCPUs (AMD EPYC).", "r²SCAN single point with band energies (14 atoms, 180 k-points, bands at 112 k-points): 26 s on 16 vCPUs (AMD EPYC).", "r²SCAN single point with density of states (14 atoms, 54 k-points, 432-point k-mesh for the density of states): 24 s on 16 vCPUs (AMD EPYC).", "r²SCAN+SOC single point with density of states (14 atoms, 54 k-points, 432-point k-mesh for the density of states): 44 s on 16 vCPUs (AMD EPYC).", "Together these used 88 vCPU-minutes."]}}